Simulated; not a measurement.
{"fragment": "CH3OH", "formula": "CH4O", "covered_by": "CO*, 4 in the cell, or 3.9 a nm²", "face": "Ir(111)", "about": "Part of a network of reactions for the thermal atomic layer deposition of Ir on itself. The slab was cut from the crystal at rev-vdW-DF2's lattice (a = 3.859 Å), and is 11.1 Å thick, with its lowest 67% of atoms held. In rev-vdW-DF2's tests of this slab with Cl, CO and an adatom, a finer k-mesh than the energies' moved an energy of adsorption by up to 0.02 eV (1.0%), a wider cell (where the site was the same) by 0.05 eV (2.3%), and more held layers by 0.06 eV (2.9%), where the percentages are of those energies' mean size.", "method": "Plane-wave PAW DFT in our DFT code. rev-vdW-DF2 made the structures and vibrations, from starts that learned potentials proposed, and r²SCAN+rVV10, optB88-vdW and RPBE are single points on those structures. optB88-vdW is close kin to rev-vdW-DF2, so their agreement shows little. RPBE has no dispersion, so it binds large fragments too weakly, to the slab and to each other. A star marks what is adsorbed. Energies are electronic, with no zero-point energy unless they say so. PET-MAD ran with D3 dispersion. The slab is Ir96, with its lowest 64 atoms held, in a cell of 1.03 nm² by 27.5 Å, with a dipole correction. Its k-mesh is 2×2 shifted for structures and 3×3 shifted for energies, which are extrapolated from a Gaussian smearing of 0.2 eV. Each energy had a search for lower electronic states. rev-vdW-DF2's also tested for a magnet, and the other methods have spin only where it found one. In a bond or a structure the slab's atoms are marked (s) and the layer's (l), and z is from the slab's highest atom under the layer alone. Atoms count as bonded within 1.22 times the sum of their covalent radii plus 0.1 Å, and hollows of different stacking aren't told apart. Wavenumbers are with the slab held still, so by the reduced mass the stretch of a bond to one of its atoms is too low, by up to about half where that atom is much the lighter. The layer is held still too, so the stretch of a heavy atom's bond to one of its light atoms can be several times too low. The layer's copies are spectators, and whatever the equation names is added to them. Every structure has that same count, which stay whole on the slab but are arranged anew, and its energy is taken against the layer alone, as its own search arranged it, which needn't be the lowest way. What is added can squeeze the spectators into the rest of a small cell, which can cost more than on a wide face at this coverage. Only a metal atom that is added, bare or in a complex, may bond to spectators, and not if one of its ligands is their like. Any other bond to one counts as another species, and so as another step. Whether such a layer would form, or last at a process's temperature, isn't tested here.", "the_layer_alone_in_rev-vdW-DF2": {"copies_by_their_bonds": {"C to 1 Ir": 4}}, "known_errors": ["Against 9 binding energies of H, O and small molecules on Ru, Rh and Ir, derived from measurements, the mean absolute error was 0.33 eV (29% of the mean size) in rev-vdW-DF2, 0.49 (43%) in r²SCAN+rVV10, 0.33 (29%) in optB88-vdW and 0.29 (25%) in RPBE. In rev-vdW-DF2, all of them were too strong. RPBE's error is mostly that of NH₃ and two alkanes, which it binds too weakly or not at all. In rev-vdW-DF2, 7 differences between them of over 0.2 eV (0.61 on average) were 25% off, and 100% had the right sign. So rev-vdW-DF2 missed our pass mark (0.2 eV and 25%, with differences under 50% off and 85% right in sign). Trends between faces are barely tested. No measured case had a halogen, a precursor or a large ligand, or was on Mo or a compound.", "That check is of clean faces. Among spectators only two values were checked, water's binding among O on Ru and CO's barrier to burning among O on Rh (with 0.44 of a layer, against the measured 0.5), and the mean absolute error was 0.18 eV (20% of the mean size) in rev-vdW-DF2, 0.33 (37%) in r²SCAN+rVV10, 0.18 (21%) in optB88-vdW and 0.27 (30%) in RPBE. These are too few for a pass.", "A lower arrangement may exist. A fragment that is no step's reactant has seldom had such a start.", "Of 161 random states and tops on covered faces, a search twice as long from another seed found one lower by over 0.1 eV for 29 (18%), by 1.12 eV at most, and only a higher one for 25. It found one for 1 of the 2 that had none.", "In 14 random cases with no spin in the narrower cells, VASP's r²SCAN+rVV10 gave the saddles' heights over their two ends within 0.008 eV of this program's on average (1.0% of their mean size), and 0.04 eV at worst."], "search": "The learned potential PET-MAD relaxed 72 starts, and then 32 changes to the lowest. Another learned potential relaxed the lowest again. DFT relaxed 4 of the proposed structures.", "reaction": "CH3OH(g) → CH3OH*", "its_energy_eV": {"covered": {"rev-vdW-DF2": -0.58, "r²SCAN+rVV10": -0.81, "optB88-vdW": -0.62, "RPBE": 0.24, "range": "1.05 eV, 187% of their mean size (0.23 eV without RPBE)", "signs": "differ, but only by RPBE's"}, "clean": {"rev-vdW-DF2": -0.71, "r²SCAN+rVV10": -0.9, "optB88-vdW": -0.73, "RPBE": -0.04}}, "rise_from_the_clean_face_eV": {"rev-vdW-DF2": 0.12, "r²SCAN+rVV10": 0.09, "optB88-vdW": 0.11, "RPBE": 0.28, "range": "0.19 eV, 127% of their mean size (0.03 eV without RPBE)", "signs": "agree"}, "in_rev-vdW-DF2": {"bonded": "O to 1 Ir", "bonded_on_the_clean_face": "O to 1 Ir", "bonds_to_the_slab_Å": {"O5–Ir(s)": [2.28]}, "own_bonds_Å": {"C1–H2": 1.1, "C1–H3": 1.1, "C1–H4": 1.1, "C1–O5": 1.45, "O5–H6": 0.98}, "bader_charge_e": 0.1, "bader_charges_e": {"C1": 0.43, "H2": 0.05, "H3": 0.04, "H4": 0.03, "O5": -1.03, "H6": 0.57}, "work_function_eV": {"the_layer_alone": 5.99, "with_it": 5.38}, "wavenumbers_cm-1": "80 96 129 171 179 268 518 940 1040 1118 1291 1406 1421 1431 2938 3019 3059 3546", "to_the_nearest_spectators_Å": ["H4–O(l) 2.86", "O5–C(l) 3.00", "H6–C(l) 3.60"], "structure_Å": "C1 0.00 0.00 2.91; H2 0.07 1.08 2.76; H3 -0.23 -0.23 3.95; H4 0.94 -0.48 2.60; O5 -1.10 -0.45 2.08; H6 -1.22 -1.42 2.19; Ir(s) -1.04 -0.29 -0.19; O(l) 2.72 -2.68 2.98; C(l) -2.51 2.18 1.83; C(l) -1.05 -5.00 1.84"}, "run_times": ["a search for a fragment's layers with the learned potential PET-MAD (136 atoms): 3,047 s on 16 vCPUs (AMD EPYC).", "anneals by molecular dynamics, and relaxations with a learned potential, and not DFT (104 atoms): 102 s on one shared H100.", "relaxations with a learned potential, and not DFT, 2 runs (104 to 110 atoms): 1 s each on one shared H100.", "rev-vdW-DF2 relaxation of a slab in our DFT code, 9 runs (104 to 110 atoms): 62 to 266 s each on 16 vCPUs (AMD EPYC, Intel Xeon).", "rev-vdW-DF2 single point on a slab in our DFT code, with a search for lower electronic states, 3 runs (104 to 110 atoms): 61 to 663 s each on 16 vCPUs (AMD EPYC, Intel Xeon).", "a search for a fragment's poses with the learned potential PET-MAD (102 atoms): 256 s on 16 vCPUs (AMD EPYC).", "a search for a fragment's poses among spectators with the learned potential PET-MAD (110 atoms): 423 s on 16 vCPUs (AMD EPYC).", "r²SCAN+rVV10 single point on a slab in our DFT code, with a search for lower electronic states, 2 runs (104 to 110 atoms): 226 to 817 s each on 16 vCPUs (AMD EPYC, Intel Xeon).", "optB88-vdW single point on a slab in our DFT code, with a search for lower electronic states, 2 runs (104 to 110 atoms): 69 to 120 s each on 16 vCPUs (AMD EPYC, Intel Xeon).", "RPBE single point on a slab in our DFT code, with a search for lower electronic states, 2 runs (104 to 110 atoms): 55 to 97 s each on 16 vCPUs (AMD EPYC).", "rev-vdW-DF2 force constants of an adsorbate by finite differences in our DFT code (110 atoms): 2,298 s on 16 vCPUs (Intel Xeon)."]}